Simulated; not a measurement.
{"formula": "Bi2Mo3O12", "space_group": "P2_1/c", "property": "the electronic and static permittivities, Born charges and optical vibrations at Γ", "method": {"name": "the dielectric response, starting from the crystal as relaxed in RPBE", "program": "our DFT code", "run_in": "RPBE", "as_run": ["Our DFT code calculated the response to a field and the vibrations at Γ by perturbation theory in RPBE, for the relaxed crystal."], "by_quantity": ["birefringence: RPBE, of the electrons alone, at long wavelengths; in size", "refractive index: RPBE, of the electrons alone, at long wavelengths"], "in_general": "Perturbation theory gives the electronic permittivity and, except in most magnets, the Born charges. Where it can't take the ground state's functional, another stands in. Harmonic vibrations give the ions' part. Against measurements, r²SCAN's electronic permittivity was typically 5% off (HSE06's 2%), at worst 31% high or 66% low, and the top frequency 3%. Across 120 crystals, r²SCAN's static permittivity was typically 4% off below 20, and 21% above. Our DFT code gives the electrons' response and force constants. A repeat uses VASP. Our own scripts take slopes where runs give only forces or Berry phases, impose symmetry and sum rules, find the modes, and apply Gonze and Lee's formulas."}, "notes": ["Our DFT code calculated the response to a field and the vibrations at Γ by perturbation theory in RPBE, for the relaxed crystal."], "caution": "Some of these results are doubtful; see the notes after them.", "values": {"electronic_permittivity": 3.71, "static_permittivity": 18.2, "refractive_index": 1.926, "birefringence": 0.422, "lowest_optical_vibration_at_Γ_in_cm⁻¹": 8, "highest_vibration_at_Γ_without_the_longitudinal_shift_in_cm⁻¹": 988, "highest_vibration_at_Γ_with_the_longitudinal_shift_in_cm⁻¹": 988}, "structure": {"cell": {"a": 7.962, "b": 14.735, "c": 11.608, "beta": 107.54}, "sites": [["Bi", "4e", 0.081, 0.1658, 0.4259], ["Bi", "4e", 0.2487, 0.6657, 0.7459], ["Mo", "4e", 0.0812, 0.6553, 0.4109], ["Mo", "4e", 0.2749, 0.1606, 0.7962], ["Mo", "4e", 0.4431, 0.6596, 0.1174], ["O", "4e", 0.0523, 0.2123, 0.8092], ["O", "4e", 0.0068, 0.089, 0.2209], ["O", "4e", 0.0932, 0.2266, 0.0694], ["O", "4e", 0.1655, 0.5919, 0.5456], ["O", "4e", 0.1903, 0.0973, 0.6643], ["O", "4e", 0.2205, 0.7099, 0.1324], ["O", "4e", 0.2566, 0.7246, 0.3904], ["O", "4e", 0.3544, 0.5973, 0.9852], ["O", "4e", 0.3389, 0.083, 0.9083], ["O", "4e", 0.3481, 0.208, 0.4084], ["O", "4e", 0.4874, 0.0801, 0.2724], ["O", "4e", 0.4859, 0.2094, 0.7731]], "relaxed_in": "RPBE", "starting_structure": "a calculated one from the Materials Project"}, "notes_on_the_results": {"notes": ["Electronic permittivity ε∞, with the ions held: 2.79 along b, and from 3.96 to 4.38 in the plane of a and c, with a mean of 3.71. Well below the gap and above the vibrations, the mean gives a refractive index of 1.926, and the birefringence is 0.422. Light that passes straight through the layers has indices of 1.989 and 2.093, which differ by 0.104.", "Born charges in e, as means over directions, with their range over an element's sites: Bi +4.34 to +4.38, Mo +3.86 to +4.38, O −2.32 to −0.86.", "Static permittivity, with the ions free and the cell held: 3.88 along b, and from 20.5 to 30.4 in the plane of a and c, with a mean of 18.2. For a field straight across the layers it is 3.88. Of the 14.5 that the ions add to the mean, 2.45 comes from the vibration at 89 cm⁻¹ (kinetic energy 39% Bi, 31% Mo and 30% O), 2.42 from that at 79 cm⁻¹ (47% Mo, 41% O and 11% Bi) and 2.21 from that at 72 cm⁻¹ (35% O, 33% Bi and 32% Mo). The lowest vibration that adds 0.1 or more is at 30 cm⁻¹ (54% Bi, 26% O and 21% Mo), and adds 0.90. The polar vibrations' mean frequency, weighted by what each adds and taken over inverse squares, is 71 cm⁻¹.", "Optical vibrations at Γ, without the longitudinal shift, run from 8 to 988 cm⁻¹, and number 201. The lowest one's kinetic energy is 52% Bi, 29% Mo and 19% O, and the highest one's 86% O and 14% Mo. With the field that a long polar wave brings, the polar vibrations reach 985 cm⁻¹ at most, so the highest frequency is still the 988 of one that isn't polar.", "The lowest frequency is too near zero to tell whether the crystal would distort, since for such a vibration a real one under 20 cm⁻¹ can't be told from an imaginary one."], "on_the_method": {"caveats": ["The lowest frequency is too near zero to tell whether the crystal would distort, since for such a vibration a real one under 20 cm⁻¹ can't be told from an imaginary one."]}}, "run_times": {"this_calculation": ["Our DFT code, RPBE DFPT Γ-point phonons, permittivity and Born charges with their ground state (68 atoms, 12 k-points, further k-points of its own for the field's response): 6.5 min on 16 vCPUs (Intel Xeon).", "Our DFT code, RPBE DFPT Γ-point phonons with their ground state (68 atoms, 36 k-points): 20 min on 16 vCPUs (AMD EPYC).", "Together these used 7.0 vCPU-hours."]}}